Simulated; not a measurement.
{"material": "amorphous SiO₂/largely crystalline HfO₂ with an oxide layer of 50% Hg and 50% Sn", "family": "dipole layers between amorphous silica and largely crystalline hafnia", "design": {"dopant": "Hg", "codopant": "Sn", "share": 50}, "added_cations_1e14_per_cm2": {"Hg": 3.63, "Sn": 3.63}, "method": "Learned potentials made this structure. NEP89 quenched the two films, and PET-MAD relaxed them, and then, with every mass set to 25 u, melted the middle of the stack at 5000 K, held it at 3200 K for 4.5 ps, cooled it to 1400 K in 9 ps and then to 100 K, and relaxed it. r²SCAN at 500 eV (PAW, Γ point, dipole correction) then relaxed it for up to 12 steps, towards 0.12 eV/Å. Atoms tagged 0 stayed where the potentials put them, and those tagged 2 moved as one body. The undoped stacks' and crystalline oxides' values were calculated beforehand in the DFT code, with the same PAW files. A threshold shift is the vacuum step of a blank, which is the same stack with a layer of HfO₂, less this stack's.", "check_against_measurements": "This method missed its check: for six elements, differences between mean shifts were 0.32 V off, where 0.25 was allowed and predicting no change gives 0.44. That supports a large change's direction, and not its size. The other quantities are unchecked. No measured shift was compared for Hg. No measured shift was compared for Sn.", "limits": "There is no silicon channel, gate metal or fixed charge, and the layer was put at the interface by hand. The potentials have no explicit long-range electrostatics. PET-MAD's energies favour large dipoles more than r²SCAN's do, so it probably exaggerates differences between layers. The slab's free faces can set its gap. The melt's height is fixed by an assumed volume for each oxide, which the added thickness mostly repeats.", "note": "This is one small glass. Its step scatters from glass to glass by 0.6 to 1.2 V, depending on the layer, so only the mean of many is a prediction. A state's shares are as the DFT code divides it among the atoms, and another division would give other shares.", "zero_of_the_shifts": "The blank only adds HfO₂ to HfO₂, which should shift nothing, yet its vacuum step lies 0.26 ± 0.05 V from that of the stack with no layer, for an unknown cause. So the zero of these shifts is unsure by about that much, and those from the blank were mostly more negative than the measured ones.", "threshold_shift_of_all_cells_V": {"mean": -0.387, "standard_error": 0.074, "cells": 104, "mean_from_the_stack_with_no_layer": -0.126}, "r2SCAN": {"vacuum_step_hafnia_less_silica_eV": -1.009, "slab_gap_eV": 2.815, "highest_filled_state_shares": {"O": 0.87, "Si": 0.0, "Hf": 0.04, "Hg": 0.09, "Sn": 0.0}, "lowest_empty_state_shares": {"O": 0.53, "Si": 0.03, "Hf": 0.04, "Hg": 0.33, "Sn": 0.07}, "threshold_shift_V": 0.125, "largest_force_left_eV_per_angstrom": 0.119, "dopants": {"Hg": {"effective_coordination_number": 2.46, "oxygen_bond_angstrom": 2.067, "share_of_its_oxygens_on_Si": 0.4, "share_of_its_oxygens_on_Hf": 0.5}, "Sn": {"effective_coordination_number": 4.68, "oxygen_bond_angstrom": 2.0, "share_of_its_oxygens_on_Si": 0.24, "share_of_its_oxygens_on_Hf": 0.59}}, "Si_O_Si_bridges": 44, "oxygens_on_one_Si": 8, "O_O_bonds": 0}, "structure_from_the_learned_potentials": {"cell_angstrom": [10.5, 10.5, 29.0], "elements": "O Si O O O O Si O O O Si O O Si O O Si Si Si O O Si O O O Si Si O Si O O O Si O O Si Si O O Si O Si O Si O O O O Si Si O O Si O O Si O O Si O O O O O O O Si O O O Si O O O Hf O O O O O Hf O O Hf O O Hf O O O Hf O O O Hf O O O Hf O Hf O O O O O O O O O O O Hf O O Hf Hf Hf O O Hf O O Hf Hf Hf Hf Hf Hf Hf O O O Hf Hf Hf O O O O O O Hf O O O Hg Hg O O Hg O Sn O O Sn O Hg Sn O O Sn O O", "tags": "01001000101100110111010010110011010010011000100000010010000101110110111111221222111211221221211221211122211212222211212222212122211111112111121211111111111111111111", "positions_angstrom": [[7.891, 5.193, 6.258], [9.25, 2.036, 10.534], [6.822, 0.282, 7.988], [1.609, 0.13, 7.939], [2.312, 1.406, 9.961], [0.536, 1.276, 5.817], [8.693, 3.921, 6.923], [8.406, 7.182, 7.96], [2.142, 9.634, 10.834], [0.491, 7.145, 7.852], [8.69, 4.804, 9.988], [7.849, 1.766, 9.785], [2.058, 3.404, 5.309], [9.74, 7.282, 8.898], [9.58, 6.153, 10.053], [7.001, 8.98, 9.937], [4.563, 2.6, 8.197], [0.342, 8.04, 13.299], [1.338, 8.301, 10.497], [7.177, 5.172, 10.396], [5.439, 8.671, 7.692], [9.194, 10.433, 12.884], [3.94, 5.146, 5.17], [1.858, 6.798, 5.579], [2.785, 4.979, 9.656], [4.308, 0.776, 5.868], [5.891, 6.004, 10.948], [0.097, 9.688, 13.305], [6.03, 9.64, 8.842], [7.02, 7.79, 5.786], [6.053, 9.909, 12.267], [3.794, 0.589, 12.065], [7.302, 1.797, 8.254], [10.376, 8.538, 9.752], [4.41, 7.724, 5.424], [0.564, 7.515, 6.256], [6.972, 8.815, 11.557], [9.622, 7.086, 5.628], [4.414, 2.258, 5.12], [3.319, 0.208, 10.543], [9.478, 1.14, 11.838], [1.221, 1.483, 8.741], [6.127, 2.892, 8.295], [3.434, 6.524, 5.906], [4.972, 5.03, 11.862], [3.928, 3.719, 7.242], [5.436, 10.142, 5.511], [4.317, 1.161, 7.46], [8.194, 6.815, 6.379], [3.628, 3.622, 5.654], [8.135, 2.38, 6.97], [0.973, 7.555, 11.892], [0.884, 2.815, 6.238], [3.536, 6.479, 7.516], [10.273, 1.592, 9.365], [1.424, 10.497, 6.317], [8.848, 4.271, 8.483], [2.868, 0.084, 5.58], [5.616, 8.594, 6.075], [9.344, 3.623, 10.894], [0.703, 9.109, 5.998], [6.477, 7.276, 11.827], [5.193, 1.147, 14.195], [4.646, 10.181, 9.691], [10.112, 3.799, 6.149], [4.333, 2.651, 9.804], [3.425, 6.358, 9.119], [1.507, 2.741, 7.754], [4.945, 6.543, 9.734], [8.425, 9.211, 12.13], [4.837, 10.454, 13.172], [2.426, 7.497, 9.642], [2.813, 8.555, 16.897], [4.778, 5.719, 18.244], [10.071, 0.627, 22.351], [8.324, 10.011, 22.064], [10.126, 0.875, 20.243], [6.572, 9.689, 23.876], [8.322, 7.287, 21.872], [8.319, 2.037, 21.864], [1.326, 2.23, 19.578], [6.584, 3.116, 19.115], [8.161, 5.304, 18.037], [4.82, 8.541, 23.453], [10.103, 5.904, 20.242], [1.246, 0.831, 18.169], [1.32, 8.543, 23.457], [1.32, 4.764, 22.066], [6.744, 2.847, 16.119], [4.82, 10.012, 22.061], [8.32, 3.288, 23.45], [8.34, 0.368, 18.404], [8.321, 4.762, 22.064], [1.677, 6.279, 18.163], [8.311, 6.738, 19.584], [3.072, 1.996, 23.82], [3.075, 7.247, 23.829], [9.512, 7.3, 13.771], [6.571, 5.876, 22.355], [4.753, 0.962, 18.262], [6.395, 9.989, 18.482], [3.19, 0.722, 16.281], [4.818, 4.764, 22.065], [6.567, 7.248, 23.824], [6.57, 1.996, 23.818], [3.084, 6.451, 20.284], [3.194, 3.491, 19.551], [4.817, 7.288, 21.869], [3.018, 0.973, 20.169], [4.818, 2.037, 21.864], [10.067, 1.995, 23.823], [1.32, 10.012, 22.064], [3.07, 0.627, 22.349], [1.317, 7.29, 21.874], [9.703, 8.249, 19.491], [8.257, 1.95, 19.718], [8.322, 8.54, 23.455], [1.228, 7.28, 16.386], [3.069, 9.689, 23.877], [1.317, 2.04, 21.867], [4.819, 3.288, 23.45], [10.072, 9.687, 23.88], [10.068, 7.245, 23.832], [1.163, 7.234, 19.821], [10.07, 5.878, 22.358], [10.24, 9.918, 18.515], [1.319, 3.29, 23.452], [6.572, 0.625, 22.349], [3.069, 5.878, 22.357], [5.076, 1.474, 16.176], [6.493, 0.75, 20.233], [4.494, 3.424, 17.026], [4.562, 9.001, 19.061], [6.263, 4.622, 17.23], [4.916, 7.128, 19.706], [4.785, 2.278, 19.767], [6.57, 4.436, 23.878], [6.544, 6.02, 20.306], [8.158, 3.627, 13.476], [9.759, 3.176, 19.196], [6.107, 5.934, 15.798], [10.07, 4.436, 23.88], [3.007, 10.104, 18.159], [3.068, 4.436, 23.88], [6.183, 10.338, 16.569], [1.599, 9.093, 19.297], [2.669, 4.592, 14.247], [5.19, 7.556, 15.002], [1.518, 7.862, 14.414], [9.644, 2.753, 16.264], [8.894, 5.433, 13.73], [2.779, 5.634, 15.936], [8.283, 2.37, 14.948], [0.042, 8.826, 16.896], [4.274, 9.132, 13.987], [3.54, 3.876, 11.077], [6.946, 8.091, 18.852], [2.205, 9.943, 14.948], [9.97, 4.291, 17.476], [1.346, 3.59, 17.896], [10.367, 5.762, 16.236], [3.027, 4.695, 17.79], [2.389, 3.516, 12.591], [8.482, 0.567, 14.189]]}, "structure_after_r2SCAN": {"cell_angstrom": [10.5, 10.5, 29.0], "elements": "O Si O O O O Si O O O Si O O Si O O Si Si Si O O Si O O O Si Si O Si O O O Si O O Si Si O O Si O Si O Si O O O O Si Si O O Si O O Si O O Si O O O O O O O Si O O O Si O O O Hf O O O O O Hf O O Hf O O Hf O O O Hf O O O Hf O O O Hf O Hf O O O O O O O O O O O Hf O O Hf Hf Hf O O Hf O O Hf Hf Hf Hf Hf Hf Hf O O O Hf Hf Hf O O O O O O Hf O O O Hg Hg O O Hg O Sn O O Sn O Hg Sn O O Sn O O", "tags": "01001000101100110111010010110011010010011000100000010010000101110110111111221222111211221221211221211122211212222211212222212122211111112111121211111111111111111111", "positions_angstrom": [[7.891, 5.193, 6.258], [9.252, 2.031, 10.534], [6.822, 0.282, 7.988], [1.609, 0.13, 7.939], [2.315, 1.403, 9.952], [0.536, 1.276, 5.817], [8.693, 3.921, 6.923], [8.406, 7.182, 7.96], [2.125, 9.642, 10.844], [0.491, 7.145, 7.852], [8.698, 4.804, 9.987], [7.851, 1.765, 9.785], [2.058, 3.404, 5.309], [9.74, 7.282, 8.898], [9.594, 6.15, 10.048], [7.007, 8.961, 9.914], [4.563, 2.6, 8.197], [0.316, 7.962, 13.224], [1.335, 8.316, 10.456], [7.182, 5.178, 10.375], [5.439, 8.671, 7.692], [9.207, 10.397, 12.847], [3.94, 5.146, 5.17], [1.858, 6.798, 5.579], [2.775, 5.024, 9.681], [4.308, 0.776, 5.868], [5.905, 6.011, 10.94], [0.094, 9.621, 13.275], [6.03, 9.64, 8.842], [7.02, 7.79, 5.786], [6.088, 9.909, 12.238], [3.809, 0.571, 12.038], [7.302, 1.797, 8.254], [10.366, 8.559, 9.726], [4.41, 7.724, 5.424], [0.564, 7.515, 6.256], [6.992, 8.804, 11.532], [9.622, 7.086, 5.628], [4.414, 2.258, 5.12], [3.313, 0.201, 10.529], [9.508, 1.129, 11.833], [1.221, 1.483, 8.741], [6.127, 2.892, 8.295], [3.434, 6.524, 5.906], [4.995, 5.033, 11.858], [3.928, 3.719, 7.242], [5.436, 10.142, 5.511], [4.317, 1.161, 7.46], [8.194, 6.815, 6.379], [3.628, 3.622, 5.654], [8.135, 2.38, 6.97], [0.965, 7.516, 11.815], [0.884, 2.815, 6.238], [3.536, 6.479, 7.516], [10.273, 1.601, 9.36], [1.424, 10.497, 6.317], [8.848, 4.271, 8.483], [2.868, 0.084, 5.58], [5.616, 8.594, 6.075], [9.346, 3.619, 10.895], [0.703, 9.109, 5.998], [6.5, 7.272, 11.819], [5.195, 1.118, 14.141], [4.644, 10.172, 9.683], [10.112, 3.799, 6.149], [4.323, 2.653, 9.797], [3.434, 6.385, 9.116], [1.507, 2.741, 7.754], [4.951, 6.562, 9.736], [8.459, 9.186, 12.063], [4.846, 10.417, 13.128], [2.446, 7.552, 9.593], [2.672, 8.438, 16.815], [4.608, 5.587, 18.16], [9.889, 0.471, 22.247], [8.142, 9.855, 21.96], [9.954, 0.725, 20.132], [6.39, 9.533, 23.772], [8.14, 7.131, 21.768], [8.137, 1.882, 21.761], [1.139, 2.074, 19.477], [6.409, 2.963, 19.031], [7.993, 5.176, 17.947], [4.638, 8.386, 23.35], [9.928, 5.762, 20.129], [1.079, 0.704, 18.047], [1.138, 8.387, 23.353], [1.138, 4.609, 21.963], [6.625, 2.746, 16.075], [4.638, 9.856, 21.958], [8.138, 3.133, 23.347], [8.168, 0.216, 18.305], [8.139, 4.606, 21.961], [1.514, 6.167, 18.066], [8.131, 6.606, 19.5], [2.89, 1.84, 23.717], [2.893, 7.092, 23.725], [9.483, 7.224, 13.678], [6.389, 5.72, 22.252], [4.595, 0.824, 18.17], [6.224, 9.834, 18.384], [3.07, 0.618, 16.168], [4.636, 4.608, 21.962], [6.385, 7.092, 23.72], [6.388, 1.841, 23.715], [2.907, 6.3, 20.179], [3.031, 3.345, 19.465], [4.635, 7.133, 21.765], [2.844, 0.821, 20.062], [4.636, 1.882, 21.761], [9.885, 1.839, 23.72], [1.138, 9.857, 21.96], [2.888, 0.471, 22.246], [1.135, 7.135, 21.771], [9.527, 8.109, 19.363], [8.081, 1.786, 19.619], [8.14, 8.385, 23.351], [1.09, 7.174, 16.287], [2.887, 9.533, 23.773], [1.135, 1.884, 21.763], [4.637, 3.133, 23.347], [9.89, 9.532, 23.776], [9.886, 7.09, 23.729], [0.984, 7.104, 19.727], [9.888, 5.723, 22.255], [10.073, 9.774, 18.389], [1.137, 3.135, 23.349], [6.39, 0.47, 22.245], [2.887, 5.723, 22.254], [4.942, 1.376, 16.121], [6.324, 0.59, 20.131], [4.335, 3.313, 16.933], [4.39, 8.876, 18.996], [6.105, 4.518, 17.146], [4.742, 6.999, 19.621], [4.613, 2.128, 19.682], [6.388, 4.281, 23.775], [6.364, 5.875, 20.207], [7.977, 3.59, 13.426], [9.569, 3.014, 19.065], [5.97, 5.847, 15.728], [9.888, 4.28, 23.777], [2.846, 9.973, 18.074], [2.886, 4.281, 23.777], [6.024, 10.207, 16.48], [1.417, 8.962, 19.193], [2.604, 4.472, 14.212], [5.117, 7.502, 14.947], [1.49, 7.744, 14.33], [9.534, 2.713, 16.107], [8.818, 5.363, 13.686], [2.63, 5.503, 15.891], [8.132, 2.298, 14.857], [-0.108, 8.718, 16.755], [4.27, 9.09, 13.909], [3.566, 3.901, 11.061], [6.753, 7.935, 18.754], [2.127, 9.857, 14.828], [9.814, 4.192, 17.39], [1.174, 3.482, 17.842], [10.196, 5.675, 16.154], [2.862, 4.568, 17.737], [2.435, 3.417, 12.538], [8.447, 0.498, 14.135]]}, "run_times": ["melt and quench of 2 cells with the learned potential PET-MAD, 64 runs (164 atoms): 2,399 to 5,592 s each on 4 vCPUs (AMD EPYC, Intel Xeon).", "r²SCAN relaxation, 123 runs (164 atoms): 128 to 1,615 s each on 16 vCPUs (AMD EPYC, Intel Xeon).", "HSE06 single point, 4 runs (164 atoms): 412 to 1,012 s each on 16 vCPUs (AMD EPYC, Intel Xeon)."]}